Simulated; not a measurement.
{"formula": "Sc2TiPd9", "space_group": "P4/mmm", "property": "orbital make-up of the electronic states", "method": {"name": "r²SCAN, with Löwdin's projections of the states", "program": "our DFT code", "known_error": "In our tests on 61 crystals, our DFT code and VASP agreed within 0.05 eV on a centre and 1 point on a share nine times in ten, but another choice of orbitals often changes a share by 10 to 60% of itself, and typically moves a centre by 0.1 eV, or by 0.3 for an early metal's d and 0.7 for a metal's p."}, "notes": ["Our DFT code projects the states on free atoms' orbitals, made orthogonal by Löwdin's method, and our own script averages over energy, so counts and shares are approximate.", "A shell's centre is the mean energy of the middle 80% of its filled states, over all its element's atoms, and its marks are the means around their 10% and 90% points. Its count includes its share of the bonds, so a formally empty shell has one too.", "Energies are from the Fermi level, and states are counted down to −12 eV, or −17 for Sc 3d and Ti 3d. A shell may have gaps between its marks, so its centre is a mean and needn't be a level. Weight in a distant band can pull a mark far out, and the centre too.", "Densities of states are of both spins, and are converged to about 5%, except beside narrow peaks and in dips. Those at the Fermi level are averaged over about 0.1 eV, so beside a steep edge they take in its tail.", "The rest of the states lies in shells that aren't named, such as most elements' outer s, or in no orbital, as between the atoms. Most metals' empty p shells aren't projected on, so their neighbours' counts and shares take in part of that weight.", "The d shell of Sc is wide enough to take in part of the neighbours' states, so its weight in the filled states and at the Fermi level can be too high."], "structure": {"cell": {"a": 3.945, "c": 11.848}, "sites": [["Sc", "2g", 0, 0, 0.3328], ["Ti", "1a", 0, 0, 0], ["Pd", "1c", 0.5, 0.5, 0], ["Pd", "2e", 0, 0.5, 0.5], ["Pd", "2h", 0.5, 0.5, 0.3298], ["Pd", "4i", 0, 0.5, 0.1596]], "relaxed_in": "r²SCAN", "starting_structure": "a calculated one from the Alexandria database"}, "values": {"filled_shells": {"Sc 3d": {"electrons_per_atom": 1.7, "centre_eV": -2.58, "lower_mark_eV": -4.6, "upper_mark_eV": -0.4}, "Ti 3d": {"electrons_per_atom": 2.6, "centre_eV": -2.48, "lower_mark_eV": -4.8, "upper_mark_eV": -0.3}, "Pd 4d": {"electrons_per_atom": 9.3, "centre_eV": -2.86, "lower_mark_eV": -4.6, "upper_mark_eV": -1.0}}, "states_at_the_fermi_level_per_eV_per_atom": 0.48, "mean_states_per_eV_per_atom_in_ranges_from_the_fermi_level": {"−1.5 to 0 eV": 0.98, "−0.3 to 0 eV": 0.75, "0 to 0.3 eV": 0.27, "0 to 1.5 eV": 0.49}, "shares_at_the_fermi_level_percent": {"Pd 4d": 49, "Ti 3d": 13, "Sc 3d": 13, "the rest": 25}, "states_at_the_fermi_level_per_eV_per_atom_of_its_element": {"Sc 3d": 0.37, "Ti 3d": 0.75, "Pd 4d": 0.31}}, "ground_state": {"method": "r²SCAN", "program": "our DFT code", "energy_above_hull_meV_per_atom": 0, "magnetic_order": "none"}, "notes_on_the_results": {"notes": ["Within 1.5 eV of the Fermi level the density of states, per eV and atom and averaged over about 0.1 eV, is highest (1.59) at +1.40 eV. Within 1.5 eV of the Fermi level it is lowest (0.083) at +0.70 eV."]}, "run_times": {"this_property": ["Our DFT code, r²SCAN single point with density of states (12 atoms, 243 k-points, 1,734-point k-mesh for the density of states): 22 s on 16 vCPUs (AMD EPYC)."]}}